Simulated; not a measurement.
{"formula": "CuIn2AsS2", "space_group": "I-4m2", "property": "surface energy and work function", "of": {"face": "(1 0 3)", "terminations": ["half a plane of In, with S at 2.21 Å beneath it as cut", "half a plane of In, with Cu at 0.12 Å, In at 0.23 Å and S at 0.79 Å beneath it as cut"]}, "method": {"name": "r²SCAN on a slab", "program": "dft", "known_error": "In our r²SCAN tests, work functions were 0.2 eV too low on average and up to 0.7 (37 faces of 16 crystals), and five elements' mean surface energies within 21% of measurement; compounds' are untested."}, "notes": ["The surface stress is rough: in our test on one face of a metal, it went from 0.8 to 1.9 N/m with the mesh and the thickness.", "The cut leaves half of one plane on each side, and a face that ends in a whole plane can have very different values.", "The cut breaks 4.7 In–As (2.60 Å), 2.3 Cu–S (2.34 Å) and 2.3 In–S (2.52 Å) bonds per nm², for the two new faces together.", "The slab's two sides differ, so its energy and stress are their means, and any pair of numbers is in the order of the terminations.", "The slab is bare and stoichiometric. A learned potential (PET-OMat) chose its cut and starting positions, from which r²SCAN relaxed it, with its middle held. A reconstruction may have been missed, and no other thickness was tried.", "The remaining notes are on the crystal's structure and ground state.", "r²SCAN puts Cu's and Ag's filled d levels too high, so such a compound's gap is typically 0.6 to 1.1 eV too narrow, and can close."], "caution": "Some of these results are doubtful; see the notes after them.", "structure": {"cell": {"a": 4.098, "c": 16.815}, "sites": [["Cu", "2a", 0, 0, 0], ["In", "4e", 0, 0, 0.345], ["As", "2c", 0, 0.5, 0.25], ["S", "4f", 0, 0.5, 0.5676]], "relaxed_in": "r²SCAN", "starting_structure": "a calculated one, made by putting other elements into a structure from the Materials Project or the Crystallography Open Database and relaxing it with the learned potential PET-OMat", "slab": {"atoms": 60, "thickness_A": 16.5, "surface_cell": {"a": 8.2, "b": 10.62, "gamma": 101.1}}}, "values": {"mean_surface_energy_J_per_m2": 0.6, "work_function_eV": [5.3, 3.78], "mean_tensile_surface_stress_averaged_over_directions_N_per_m": 0.9, "outer_atoms_move_out_from_slab_middle_A": [{"In": -0.52}, {"In": -0.69}]}, "ground_state": {"method": "r²SCAN", "program": "dft", "energy_above_hull_meV_per_atom": 34, "magnetic_order": "none"}, "notes_on_the_results": {"notes": ["Relaxing moves In atoms by up to 1.8 Å, so the values are of a face that has rearranged, and may no longer end as it was cut."]}, "run_times": {"this_property": ["The learned potential PET-OMat, first guess at the structure, which DFT may not use (6 atoms): 12 s on 4 vCPUs (AMD EPYC).", "The learned potential PET-OMat, screening and relaxations of candidate slabs, 3 runs (at most 112 atoms): from 78 s (1 face) to 4.0 min (13 faces) on 16 vCPUs (AMD EPYC), summing to 6.7 min.", "r²SCAN relaxation in a fixed cell (24 atoms, 49 k-points, cell with vacuum, 4 steps): 98 s on 4 vCPUs (Intel Xeon 6975P-C).", "r²SCAN relaxation in a fixed cell, 3 runs (cell with vacuum): from 54 s (24 atoms, 45 k-points, 5 steps) to 8.9 min (60 atoms, 20 k-points, 6 steps) on 16 vCPUs, summing to 11 min.", "r²SCAN single point, 6 runs: from 18 s (24 atoms, 100 k-points, cell with vacuum) to 5.6 min (60 atoms, 42 k-points, cell with vacuum) on 16 vCPUs, summing to 12 min.", "r²SCAN single point (6 atoms, 1,666 k-points): 3.0 min on 4 vCPUs (Intel Xeon).", "r²SCAN single point with band energies (24 atoms, 100 k-points, bands at 17 k-points, cell with vacuum): 3.5 min on 4 vCPUs (Intel Xeon Platinum 8488C).", "r²SCAN single point with band energies (24 atoms, 98 k-points, bands at 32 k-points, cell with vacuum): 2.7 min on 16 vCPUs (Intel Xeon).", "Together these used 9.4 vCPU-hours.", "These runs were for 4 cuts of its faces together."]}}